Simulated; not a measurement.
{"formula": "Zr5Co4Pt", "space_group": "P4/mmm", "property": "magnetocrystalline anisotropy and orbital moments", "method": {"name": "r²SCAN with spin–orbit coupling, in the projected form, by second variation, summed by tetrahedra", "program": "dft", "known_error": "On 20 ferromagnetic metals in our tests, given their measured structures and orders, it had the measured easy direction for 16 and the anisotropy constant within a factor of two for 10, but another order can reverse its sign. r²SCAN has no unique form for spins that can tilt. On 60 random magnets with small cells, in the DFT code but with smearing, older PAW data and coarser k-meshes, the spin–orbit part in its multicollinear form, which we trust less, differed from the projected form's by a median of 21%, and had the other sign for 6. In the projected form, second variation came within 10% of self-consistent runs for 56 of the 58 of those that had both."}, "notes": ["These values belong to the calculated collinear order, which may well not be the real one, and another order would have others.", "With so heavy an element, second variation can be a third off a self-consistent result.", "The anisotropy is for 0 K, and includes the dipolar energy. We haven't tested the orbital moments against measurements.", "The remaining notes are on the crystal's structure and ground state.", "r²SCAN puts the magnetic metals Cr, Fe and Co too low in energy beside many of their compounds, so one that has been made can seem unstable, most of all where that element is among its competing phases.", "r²SCAN can give a metal moments that are too large, or that the real one lacks, and can choose the wrong order."], "caution": "The crystal's structure or ground state is in some doubt; see the notes after the results.", "structure": {"cell": {"a": 3.239, "c": 16.203}, "sites": [["Zr", "1a", 0, 0, 0], ["Zr", "2g", 0, 0, 0.1963], ["Zr", "2g", 0, 0, 0.3931], ["Co", "2h", 0.5, 0.5, 0.0981], ["Co", "2h", 0.5, 0.5, 0.295], ["Pt", "1d", 0.5, 0.5, 0.5]], "relaxed_in": "r²SCAN", "starting_structure": "a guess, made by putting other elements into a known structure and scaling its cell"}, "values": {"anisotropy_constant_MJ_per_m3": -0.35, "anisotropy_energy_meV_per_magnetic_atom": -0.092, "easy_plane_at_right_angles_to": "c", "direction_is_clear_of_the_k_point_error": true, "orbital_moments_μB": {"spins along c": {"Zr1": -0.01, "Zr2": -0.008, "Zr3": -0.002, "Co1": 0.054, "Co2": 0.06}, "spins along a": {"Zr1": -0.013, "Zr2": -0.011, "Zr3": -0.002, "Co1": 0.054, "Co2": 0.06}}}, "ground_state": {"method": "r²SCAN", "program": "dft", "energy_above_hull_meV_per_atom": 45, "magnetic_order": "antiferromagnetic", "kind_of_order_is_decided_in_this_method": false}, "notes_on_the_results": {"notes": ["In the calculated order, spins are parallel out to 6.48 Å, and opposed in all of the Co2–Co2 pairs at 6.64 Å and in none of the Co1–Co2 pairs at 7.15 Å. An element's sites are numbered as they come in the structure. The real crystal's pattern can be another.", "Spin–orbit coupling is added to the collinear state by second variation. In r²SCAN the spin moments within atomic spheres are Zr1 ±0.23, Zr2 ±0.21, Zr3 ±0.10, Co1 ±1.51, Co2 ±1.62 μB.", "The spins lie in the plane at right angles to c. Along c they cost 0.092 meV per magnetic atom more, so K = −0.346 MJ/m³, to within about 0.040 from the k-points and how they are summed.", "In meV per magnetic atom, the energy along a less that along c is made of −0.058 from spin–orbit coupling in second variation with smearing, −0.021 from removing the smearing and −0.012 from the dipolar fields between the atoms (without a sample's shape). Half the change in each element's spin–orbit energy is Zr +0.007, Co −0.013, Pt −0.055. That splits what two elements cause together equally between them, and would add up to the first part if second order were exact.", "Orbital moments are means over a site's atoms, projected on orthogonalised (Löwdin) atomic orbitals, in second variation, and positive where parallel to the atom's spin.", "The dipolar part is summed over the spin density of the run without spin–orbit coupling. It leaves out each atom's field on itself, taking an atom to be all the points that lie nearest to it.", "In its projected form, r²SCAN sees the spin density only along the direction that is being tested, so a tilt of the spins away from that direction has no exchange field.", "The finest k-mesh has 1,296 points. The directions' energies are summed on it by tetrahedra, which have no smearing but converge more slowly with the k-mesh. The density, the spin and orbital moments and the elements' shares have a Gaussian smearing of 0.1 eV. The PAW data and the cutoff, of 627 eV, are the defaults of the DFT code.", "The remaining notes are on the crystal's structure and ground state.", "The magnetic order is undecided, since the lowest states are too close to rank with confidence."]}, "run_times": {"this_property": ["r²SCAN single point (20 atoms, 162 k-points, spin-polarised): 95 s on 8 vCPUs (Intel Xeon).", "NumPy and SciPy, dipolar sum over the spin density: 15 s on 8 vCPUs (Intel Xeon).", "r²SCAN single point with force-theorem magnetic anisotropy, continued from the converged state, 2 runs (20 atoms, 162 k-points, spin-polarised): 3.8 min and 9.8 min (1,296-point k-mesh for the non-self-consistent bands) on 8 vCPUs (Intel Xeon).", "Together these used 2.1 vCPU-hours."]}}